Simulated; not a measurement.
{"formula": "ThH2Se", "space_group": "Pmmn", "property": "spin–orbit splittings at the band edges", "method": {"name": "r²SCAN with spin–orbit coupling", "program": "dft", "known_error": "In our tests on 11 semiconductors with no atom heavier than tellurium, r²SCAN's split-off energies were typically 5% under the measured ones (in Carrier and Wei, arXiv:cond-mat/0403409), while its gaps are usually too narrow, and its spin splittings have had only one test against measurement (Sakano et al., arXiv:1205.3005)."}, "notes": ["The bands, and so the gap, were made self-consistent with spin–orbit coupling, with no atom moved.", "The crystal has an inversion, which with time reversal keeps every level twofold, so no band's spins are split.", "Coordinates of k are in the reciprocal axes of the conventional cell.", "The remaining notes are on the crystal's structure and ground state.", "The gap in r²SCAN is typically 20 to 30% too narrow, by our tests."], "structure": {"origin_choice": 2, "cell": {"a": 3.927, "b": 5.888, "c": 5.15}, "sites": [["Th", "2a", 0.25, 0.25, 0.1698], ["H", "4e", 0.25, 0.5529, 0.892], ["Se", "2b", 0.25, 0.75, 0.3793]], "relaxed_in": "r²SCAN", "starting_structure": "a calculated one from the Alexandria database"}, "values": {"r²SCAN_gap_without_the_coupling_eV": 1.78, "r²SCAN_gap_with_the_coupling_eV": 1.69, "valence_top_at": "zone-boundary point k = (0, 0, 0.5)", "conduction_bottom_at": "Γ", "valence_spin_splitting_meV": 0, "valence_spin_splitting_coefficient_α_eV_Å": 0, "conduction_spin_splitting_meV": 0, "conduction_spin_splitting_coefficient_α_eV_Å": 0}, "ground_state": {"method": "r²SCAN", "program": "dft", "energy_above_hull_meV_per_atom": 0, "magnetic_order": "none"}, "notes_on_the_results": {"notes": ["Without the coupling, neither edge is a threefold level that lies clear of the other bands, so no split-off energy is given."]}, "run_times": {"this_property": ["r²SCAN+SOC single point with band energies (8 atoms, 72 k-points, with a search for the band edges over many further k-points): 7 s on 16 vCPUs (Intel Xeon)."]}}